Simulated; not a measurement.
{"formula": "RbOH", "space_group": "Cmc2_1", "property": "relaxed structure and formation energy", "method": {"name": "r²SCAN", "program": "dft", "known_error": "On oxides and halides in our tests, it missed measured formation enthalpies by 0.07 eV per atom and volumes by 1% on average. Its competing phases and elements may have used one too. Put on one zero, their energies agreed within 0.13 meV per atom in nine of ten, but about one magnetic run in fifty ended in another state."}, "notes": ["A learned potential took the relaxation's first steps, and DFT finished it. No distortion of lower symmetry was looked for, except any that an order of spins or orbitals brings, so the crystal may be unstable against one.", "The hull is built from a list of measured and predicted phases of these elements, in the same method. Most of those were relaxed by a learned potential and then loosely by DFT, which in a few left the potential's cell as it was.", "The formation energy leaves out zero-point energy, which matters with so much hydrogen.", "The formation energy is relative to bcc Rb, O₂ molecules and H₂ molecules.", "The gap in r²SCAN is typically 20 to 30% too narrow, by our tests."], "caution": "Some of these results are doubtful; see the notes after them.", "values": {"formation_energy_eV_per_atom": -1.408, "energy_above_hull_meV_per_atom": 0, "cohesive_energy_eV_per_atom": 3.38, "band_gap_eV": 4.33, "gap_is_direct": true, "least_direct_gap_eV": 4.33, "density_g_per_cm3": 3.61, "volume_Å3_per_atom": 15.71, "magnetic_order": "none", "dimensions_of_bonding": 3, "is_polar": true, "nearest_neighbours_Å": {"O–H": 0.97, "Rb–O": 2.84}, "neighbours": {"Rb": "7 O at 2.84 to 3.31 Å", "O": "1 H at 0.97 Å and 7 Rb at 2.84 to 3.31 Å", "H": "1 O at 0.97 Å, facing 1 O at 2.06 Å (O–H···O 178°)"}, "shortest_distances_of_other_pairs_Å": {"Rb–Rb": 3.66}, "lowest_mixture_of_other_formulas": [{"formula": "RbOH·H2O", "space_group": "Cmc2_1", "share_of_atoms": 0.667, "formation_energy_eV_per_atom": -1.292, "structure_is_from": "the Materials Project"}, {"formula": "Rb2O", "space_group": "Fm-3m", "share_of_atoms": 0.333, "formation_energy_eV_per_atom": -1.059, "structure_is_from": "the Materials Project"}], "energy_above_that_mixture_meV_per_atom": -194}, "measured": ["Measured on RbOH (P21/m): density 3.203 g/cm³ (284 K).", "Measured on RbOH (P21/m): density 3.2 g/cm³ (298 K).", "Measured on RbOH (P21/m): formation enthalpy -418.8 kJ/mol (single crystal, 298 K).", "Measured on RbOH (P21/m): formation enthalpy -418.2 kJ/mol (298.15 K).", "Measured on RbOH (P21/m): formation enthalpy -1.43 eV/atom (298 K)."], "structure": {"cell": {"a": 4.121, "b": 10.845, "c": 4.217}, "sites": [["Rb", "4a", 0, 0.1381, 0], ["O", "4a", 0, 0.3995, 0.0232], ["H", "4a", 0, 0.4656, 0.8678]], "relaxed_in": "r²SCAN", "before_relaxation": {"source": "a calculated one from the Materials Project", "space_group": "Cmc2_1", "cell": {"a": 4.118, "b": 10.788, "c": 4.203}, "sites": [["Rb", "4a", 0, 0.1382, 0], ["O", "4a", 0, 0.4018, 0.0235], ["H", "4a", 0, 0.4678, 0.8643]]}}, "notes_on_the_results": {"notes": ["The strongest bonds, judged by their lengths, form a three-dimensional network, which would be layers without the Rb–O bonds of 3.31 Å or more.", "Another structure of this formula, one built by analogy with a form of KOH, in space group P2_1/c, is level with the crystal, and has nearly the same volume.", "The relaxed crystal is itself among the listed phases, one from the Materials Project, and the Materials Project or the COD lists a sample in its space group.", "No moments survive from a start with parallel spins.", "The band gap is direct, at Γ."]}, "run_times": {"relaxation_and_ground_state": ["r²SCAN single point, 2 runs (6 atoms): 6 s (120 k-points, spin-polarised) and 9 s (420 k-points) on 4 vCPUs (AMD EPYC).", "r²SCAN relaxation (6 atoms, 120 k-points, 7 steps): 10 s on 4 vCPUs (AMD EPYC).", "r²SCAN single point with band energies, 2 runs (6 atoms, 120 k-points): 6 s (bands at 16 k-points) and 10 s (bands at 128 k-points) on 4 vCPUs (AMD EPYC).", "Together these used 2.7 vCPU-minutes."]}}